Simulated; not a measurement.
{"formula": "Zn3BeTe4", "space_group": "I-42m", "property": "point defect", "of": {"defect": "Li on Be's site"}, "method": {"name": "r²SCAN+rVV10 supercell at one k-point, searched from several starting structures in PBEsol, corrected for its size, and set against HSE06's band edges", "program": "VASP 6.6.1, with our DFT code for the band edges and the permittivity, and pydefect 0.10.1 for the correction", "known_error": "Twenty-four acceptors' levels were 0.26 eV from measured ones on average, and mostly too deep; formation energies were 0.5 eV off for Schottky and Frenkel pairs, nearly all in halides, and a like calculation of neutral oxygen vacancies was 0.8 eV off."}, "notes": ["Charges from +1 to −1 were calculated, in a supercell of 48 atoms whose images lie 11.2 Å apart. There, at one mean-value k-point, away from Γ, VASP relaxed eight defect structures with PBEsol, and then, with r²SCAN+rVV10, the best at each charge that the defect held. A relaxation stops, often at its first step in the second functional, once it is predicted to gain under 4 meV more in the first or 8 meV in the second, and that gain is counted. One that runs out of steps may have up to 50 meV left. The size correction (after Kumagai and Oba) uses a static permittivity of 9.8 to 9.9 by axis.", "The remaining notes are on the crystal's structure and ground state.", "The gap in r²SCAN+rVV10 is typically 20 to 30% too narrow, by our tests.", "With spin–orbit coupling a gap in r²SCAN+rVV10 is usually too narrow, so it needn't be nearer the real one than the gap without."], "caution": "Some of these results are doubtful; see the notes after them.", "structure": {"cell": {"a": 5.972, "c": 11.918}, "sites": [["Zn", "2a", 0, 0, 0], ["Zn", "4d", 0, 0.5, 0.25], ["Be", "2b", 0, 0, 0.5], ["Te", "8i", 0.2368, 0.2368, 0.3802]], "relaxed_in": "r²SCAN+rVV10", "starting_structure": "a calculated one from the Alexandria database"}, "values": {"host_band_gap_eV": 2.78, "stable_charges": [0, -1], "transition_levels": [{"charges": "0/-1", "above_valence_band_eV": 0.07, "below_conduction_band_eV": 2.72, "kind": "shallow acceptor"}], "formation_energy_with_fermi_level_at_valence_band_top_eV": {"0": 1.03, "-1": 1.1}, "formation_energy_with_fermi_level_in_mid_gap_eV": -0.29, "growth_for_these_energies": {"favours_the_defect": "most", "chemical_potentials_from_elements_at_0_K_eV": {"Li": -1.77, "Be": -0.92}, "in_equilibrium_with": ["the phases into which the crystal would decompose, in its place", "elemental Te", "solid BeTe from the Materials Project", "solid Li₂Te from the Materials Project"]}}, "ground_state": {"method": "r²SCAN+rVV10", "program": "our DFT code", "energy_above_hull_meV_per_atom": 6, "magnetic_order": "none"}, "notes_on_the_results": {"notes": ["Aligned by the mean electrostatic potential, HSE06's valence-band top lies 0.26 eV below r²SCAN+rVV10's, and its conduction-band bottom 0.23 eV above r²SCAN+rVV10's, whose gap is 2.29 eV with the supercell's settings. These values leave out spin–orbit coupling, which narrows the ground state's gap by 0.27 eV. Unless it is said below, a deep level stays put while those edges move, so its depth changes by that edge's shift.", "The level (0/−1) is shallow: no deeper state of its hole was found by a search that began in PBEsol, and a hydrogen-like model with a calculated band mass of 0.48 free-electron masses binds it by roughly 0.067 eV.", "At a charge of −1, it has 4 Te at 2.62 Å, where Be had 4 Te at 2.46 Å.", "These energies put the crystal 6 meV per atom above its competing phases of other formulas, which is within the functional's error, so it is taken as level with them, which narrows the chemical potentials' range or fixes them.", "With the Fermi level less than 1.68 eV below the conduction-band bottom its energy is below zero, so it would form until it had pushed the Fermi level back.", "Only the nearest neighbours are listed, so longer bonds may be left out. HSE06 often makes so wide a gap too narrow, by a few tenths of an eV or, in the widest, by over 2 eV, so levels may lie further from one edge or both than is given, and one just inside the true gap may be missed. The edges' error also passes into the formation energies of charged states, and of those with a shallow or localised carrier."]}, "run_times": {"this_property": ["Our DFT code, r²SCAN single point, 2 runs (8 atoms): 8 s (200 k-points) and 13 s (75 k-points) on 4 vCPUs.", "Our DFT code, r²SCAN single point with band energies, 2 runs (8 atoms, 75 k-points): 8 s (bands at 25 k-points) and 21 s (bands at 49 k-points) on 4 vCPUs.", "Our DFT code, HSE06 single point with band energies (8 atoms, 75 k-points, bands at 4 k-points): 79 s on 16 vCPUs (AMD EPYC).", "Our DFT code, r²SCAN single point with band energies (8 atoms, 5×5×5 k-mesh, bands at 4 k-points): 10 s on 4 vCPUs (AMD EPYC).", "Our DFT code, r²SCAN DFPT Γ-point phonons, permittivity and Born charges with their ground state (8 atoms, 75 k-points, 7×7×7 k-mesh for the density and further k-points of its own for the field's response): 51 s on 16 vCPUs (AMD EPYC).", "pydefect, finite-size charge corrections, 7 runs: 2 to 3 s each on 4 vCPUs (AMD EPYC), summing to 15 s.", "Its runs, timed or not, include those on the perfect crystal, and any on an element, but not those behind its hull of competing phases."]}}